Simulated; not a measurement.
{"formula": "NiRhO4", "space_group": "Cmmm", "property": "Bader charges", "method": {"name": "r²SCAN+U (U = 2.4 eV on Ni), with Bader's analysis of the density", "program": "our DFT code", "known_error": "In our tests on over 100 crystals, our DFT code's and VASP's mean charges of an element differed by 0.01 e in the median, and by about 0.3 e at most, in perchlorates, where our DFT code's match a calculation with all the electrons."}, "notes": ["A Bader charge is not an oxidation state: in a salt it's usually smaller, and in an alloy it also counts how the atoms share the space.", "Our own script averages the atoms' charges, and gives any maximum of the density on a bond between two like atoms of a non-metal or metalloid to those atoms.", "Electrons between the atoms, as in an electride, count as an atom's unless the density has a maximum there.", "The remaining notes are on the crystal's structure and ground state.", "r²SCAN+U can choose the wrong magnetic order, or give one to a crystal that really has none."], "caution": "The crystal's structure or ground state is in some doubt; see the notes after the results.", "structure": {"cell": {"a": 6.209, "b": 6.293, "c": 3.032}, "sites": [["Ni", "2a", 0, 0, 0], ["Rh", "2c", 0.5, 0, 0.5], ["O", "4h", 0.197, 0, 0.5], ["O", "4i", 0, 0.3033, 0]], "relaxed_in": "r²SCAN+U (U = 2.4 eV on Ni)", "starting_structure": "a calculated one from the Open Quantum Materials Database"}, "values": {"mean_charges_e": {"Ni": 1.51, "Rh": 1.86, "O": -0.84}, "mean_basin_volumes_Å3": {"Ni": 7.5, "Rh": 10.0, "O": 10.4}}, "ground_state": {"method": "r²SCAN+U", "program": "our DFT code", "energy_above_hull_meV_per_atom": 90, "magnetic_order": "ferrimagnetic"}, "notes_on_the_results": {"notes": ["The remaining notes are on the crystal's structure and ground state.", "The crystal comes out as a metal with its U, which suits insulators: a U favours moments, and an order of charges or orbitals that would open a gap can be missed.", "The ground state leaves out spin–orbit coupling, which is strong on Rh, and can change or remove the moments, and with them the order and any gap."]}, "run_times": {"this_property": ["Our DFT code, r²SCAN+U single point with Bader charges (6 atoms, 1,440 k-points, spin-polarised): 68 s on 4 vCPUs (Intel Xeon)."]}}